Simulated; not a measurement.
{"formula": "CuCo2Cl6", "space_group": "C2/c", "property": "band gap", "method": {"name": "HSE06, without phonons or spin–orbit coupling", "program": "dft", "known_error": "In our tests on 44 magnetic insulators of 3d metals, HSE06 missed the measured gap, mostly an edge of absorption, by 0.7 eV on average, and was usually too wide."}, "notes": ["Coordinates of k are in the reciprocal axes of the conventional cell.", "The remaining notes are on the crystal's structure and ground state.", "r²SCAN binds monovalent Cu in halides too weakly against divalent Cu and the metal, by 0.3 to 0.5 eV for each Cu atom in our tests against measurement. So it makes the real CuCl, CuBr and CuI unstable, and halides with less Cu too stable.", "r²SCAN+U+rVV10 can choose the wrong magnetic order, or give one to a crystal that really has none."], "caution": "The crystal's structure or ground state is in some doubt; see the notes after the results.", "values": {"band_gap_eV": 2.38, "gap_type": "indirect, but nearly direct", "valence_top_at": "zone-boundary point k = (1, 0, −0.5)", "conduction_bottom_at": "Γ", "least_direct_gap_eV": 2.41, "least_direct_gap_at": "zone-boundary point k = (1, 0, −0.5)", "sizes_of_the_largest_moments_within_atomic_spheres_μB": {"Co": 2.59, "Cu": 0.67, "Cl": 0.1}}, "structure": {"cell": {"a": 13.361, "b": 11.38, "c": 6.202, "beta": 115.97}, "sites": [["Cu", "4e", 0, 0.1719, 0.25], ["Co", "8f", 0.1931, 0.4067, 0.3071], ["Cl", "8f", 0.1226, 0.0937, 0.6005], ["Cl", "8f", 0.1189, 0.237, 0.1088], ["Cl", "8f", 0.1299, 0.4234, 0.5925]], "relaxed_in": "r²SCAN+U+rVV10 (U = 2.3 eV on Co)", "starting_structure": "a calculated one from the Alexandria database"}, "ground_state": {"method": "r²SCAN+U+rVV10", "program": "dft", "energy_above_hull_meV_per_atom": 91, "band_gap_eV": 1.0, "magnetic_order": "antiferromagnetic"}, "notes_on_the_results": {"notes": ["The remaining notes are on the crystal's structure and ground state.", "The crystal's relaxation moved far from the starting structure."]}, "run_times": {"this_property": ["HSE06 single point with band energies (18 atoms, 18 k-points, bands at 5 k-points, spin-polarised): 2.2 min on 16 vCPUs (Intel Xeon)."]}}